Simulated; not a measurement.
{"formula": "Na2UBr6", "space_group": "P-3m1", "property": "refractive index and optical absorption", "method": {"name": "r²SCAN+U by independent particles, moved to HSE06's gap, without excitons, local fields, phonons or spin–orbit coupling", "program": "dft", "known_error": "We have no test on magnets, and in our tests on 54 other crystals with direct gaps over 1.2 eV, it missed the refractive index measured below the gap by 3% on average."}, "notes": ["Spin–orbit coupling, which is left out, splits a partly filled f shell, and may change the gap and this spectrum markedly.", "The onsets share the error of HSE06's gap. We have no test on such magnets, and in our tests on four magnetic dioxides of actinides HSE06 missed the measured gap by 0.3 eV on average.", "The remaining notes are on the crystal's structure and ground state.", "A real form can lie above another if it is made at high pressure or temperature. DFT can also misrank two forms, as r²SCAN puts rutile above anatase, and hcp Co above bcc.", "The ground state's moments on uranium are the spins alone, without the orbital moments that spin–orbit coupling brings. The real moments on uranium, and their order, may be quite different, or they may vanish.", "In our tests on UO₂, CeO₂ and CeF₃, the gap in r²SCAN+U was about 1 to 3 eV too narrow (against the measured gaps in Chen and Kaltsoyannis, J. Phys. Chem. C 126, 11426, 2022; Lukens et al., Chemical Science, 2023; and Itoh et al., Journal of Luminescence, 2009).", "With spin–orbit coupling a gap in r²SCAN+U is usually too narrow, so it needn't be nearer the real one than the gap without.", "r²SCAN+U can choose the wrong magnetic order, or give one to a crystal that really has none."], "caution": "Some of these results are doubtful; see the notes after them.", "structure": {"cell": {"a": 12.527, "c": 6.575}, "sites": [["Na", "6g", 0.3378, 0, 0], ["U", "1a", 0, 0, 0], ["U", "2d", "1/3", "2/3", 0.4994], ["Br", "6i", 0.1067, 0.8933, 0.239], ["Br", "6i", 0.2272, 0.7728, 0.7395], ["Br", "6i", 0.4393, 0.5607, 0.2559]], "relaxed_in": "r²SCAN+U (U = 1 eV on uranium)", "starting_structure": "a measured one from the Crystallography Open Database"}, "values": {"refractive_index_at_long_wavelengths": 1.79, "electronic_permittivity": 3.2, "refractive_index_at_589_nm": 1.84, "refractive_index_at_589_nm_by_polarisation": {"across c": 1.84, "along c": 1.83}, "birefringence_at_long_wavelengths": 0.015, "birefringence_at_589_nm": 0.017, "abbe_number": 23, "onset_of_direct_absorption_at_1_per_μm_eV": 3.66, "onset_above_band_gap_eV": 0.75, "onset_of_direct_absorption_at_10_per_μm_eV": 4.3, "direct_absorption_at_589_nm_per_μm": 0, "efficiency_of_an_ideal_solar_cell_0.5_μm_thick_by_direct_absorption_percent": 1.5}, "ground_state": {"method": "r²SCAN+U", "program": "dft", "energy_above_hull_meV_per_atom": 10, "magnetic_order": "ferromagnetic", "kind_of_order_is_decided_in_this_method": false}, "notes_on_the_results": {"notes": ["Every transition is moved up by 1.21 eV, which makes the least direct gap 2.95 eV, as in HSE06. The band gap in HSE06 is 2.91 eV, and without phonons nothing is absorbed between the two.", "The transition across r²SCAN+U's least direct gap, at L, is forbidden or nearly so: its Kane energy 2|p|²/m is under 0.01 eV. The first transition at that point whose mean Kane energy is 1 eV or more lies 2.45 eV higher.", "Direct absorption that is under 1 per μm, but can still matter in a thick piece, begins at the least direct gap of 2.95 eV.", "The polarisations' onsets lie close together: their spread, from where one reaches 1 per μm to where all do, is 0.06 eV.", "Up to 10 eV, the mean ε₂, smoothed, has 5 peaks, of which the lowest in energy and the most prominent are 0.44 at 3.9 eV, 2.0 at 5.5 eV, 4.3 at 7.2 eV and 4.4 at 9.5 eV.", "Sunlight (AM1.5G) offers 2.4 mA/cm² above the band gap of 2.91 eV, of which a film 500 nm thick on a mirror, with no reflection at its front, absorbs 0.6. With only the radiative loss of a perfect absorber with that gap, a film's efficiency would be 1.5%.", "In a magnet one shift for all transitions is crude, and those within an ion's own shell, which colour many such crystals, are missing. Its magnetic order, with its orbitals, has less symmetry than the given structure, and so adds to any difference between polarisations. Domains, or warmth, would average that part out. With uranium, spin–orbit coupling could lower the edge by anything from almost nothing to about 1.2 eV, depending on which states form it. If p, d or f levels of uranium form a band edge, spin–orbit coupling mixes them, which can brighten a weak or forbidden transition, though not one that parity forbids. r²SCAN+U misplaces the f levels of uranium, so the transitions from or to them are unreliable.", "The order of its spins splits polarisations that the given structure makes alike, so the spread of the onsets is unsure, and the birefringence may owe something to that order.", "The remaining notes are on the crystal's structure and ground state.", "The crystal lies 10 meV per atom above another structure of this formula, one built by analogy with a form of Li₂UBr₆, in space group P-31m.", "The magnetic order is undecided, since the lowest states are too close to rank with confidence.", "An order of the f orbitals shifts atoms by up to 0.02 Å, which is averaged out in the structure that is given."]}, "run_times": {"this_property": ["HSE06 single point with band energies, with its SCF unconverged, 2 runs (27 atoms, 12 k-points, bands at 5 k-points, spin-polarised): 2.1 to 3.9 min each on 32 vCPUs (AMD EPYC).", "PBEsol+U single point, 2 runs (27 atoms, 9 k-points, spin-polarised): 31 s to 2.6 min each on 4 vCPUs (AMD EPYC).", "PBEsol+U search for the lowest filling of the orbitals (27 atoms, 9 k-points, spin-polarised, light settings): 10 min on 4 vCPUs (AMD EPYC).", "HSE06 single point with band energies (27 atoms, 12 k-points, bands at 5 k-points, spin-polarised): 40 min on 32 vCPUs (AMD EPYC).", "r²SCAN+U single point with independent-particle optics, 2 runs (27 atoms, 48 k-points, spin-polarised): 3.4 min (1 k-point for the optics, 89 empty bands) and 59 min (189 empty bands) on 16 vCPUs (AMD EPYC).", "Together these used 42 vCPU-hours."]}}